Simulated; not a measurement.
{"film": "amorphous In–Ga oxide (In:Ga = 1:1)", "defect": "one added Cl", "series": "Added Cl atoms in amorphous In–Ga oxide (In:Ga = 1:1), from site to site", "method": "Plane-wave PAW DFT in our DFT code, at the one k-point (¼, ¼, ¼) and at the film's own fixed lattice. r²SCAN found the structures, with the middle of a smooth cutoff at 330 eV in the searches and then at 540 eV. HSE06, DD-PBE0 and HISS are single points at those structures, at 510 eV. DD-PBE0 has 1/ε∞ = 0.275 of exact exchange, by the film's calculated ε∞, and HISS is a double range-separated hybrid. An even number of electrons was relaxed without spin, and then tested for a lower magnetic state in r²SCAN, but not in the hybrids. \"HSE06, relaxed\" is no single point, but has each structure converged again in HSE06. At each charge DFT relaxed starting structures about the site. Where a first round of those gave a form of the wanted sort, with an even number of electrons, a learned potential proposed more. The lowest form of that sort was taken, which needn't be the lowest in the cell. Where hops were searched, it then settled, step by step, into any lower minimum that it reaches with its charge kept, either over less than 0.2 eV or, if that minimum is no hop away, by a way no higher than its lowest hop. The film wasn't annealed about it. Only the ion Cl⁻ was searched, between the film's atoms or in the place of an O that it pushes out. The first starts lay within about 3.5 Å of the chosen O, and were followed wherever they relaxed to. A formation energy has the Fermi level at the same method's conduction edge, counts Cl from ½Cl₂ at rest, and has Kumagai and Oba's correction for a charge's images. The edges are from a 2×2×2 mesh through Γ. Electrons that spread over more than a quarter of the atoms are the band's, and give no value. Atoms' charges and spins, lengths and harmonic wavenumbers are r²SCAN's, the last with all but the defect's own atoms held. A free energy adds the ideal gases, those atoms' modes and an O₂'s spin states, less the chosen O's three modes for each O of the film that those atoms include or replace, and no other change in the film's vibrations or edges. To see whether the glass itself had relaxed, each of r²SCAN's forms was undone and relaxed, which can miss a gain. A form one hop away wasn't, and may include one. It's the end of a hop that was recorded, and others may end lower. In, Ga and Zn count as bonded to O, F or N within 2.65, 2.35 and 2.5 Å, and to Cl within 0.35 more. Two anions are bonded within 2.1 Å, or 2.3 with Cl. A metal's count of O leaves out an added O₂. Its bond to O is broken or made if it passes that length by 0.15 Å on both sides. Coordinates are in Å from the middle of the defect's anions, or from the O that has most of a lone hole, as are a form's distances to the chosen site and to other forms. The film's change leaves out any atom that is added or taken out, with its bonds.", "film's_making": "The film is modelled by 8 cubic, periodic and stoichiometric cells of 180 atoms, with no surface and no hydrogen of their own. A learned potential cooled each from a melt, at 10 K/ps from 1,900 to 700 K, at no pressure. r²SCAN relaxed the cells to zero pressure, though a cube keeps a shear stress of about 1 GPa, and aged them: it put a vacancy (neutral, and +2) or a proton at each O, or a hydride beside each metal atom, relaxed, undid that and relaxed again, and kept any form that was over 0.04 eV lower with no O–O or metal–metal bond. A wider search can still find lower ones. A sputtered or ALD film isn't made so, and its structure may differ.", "known_errors": "At 30 sites of ten such defects in three compositions, r²SCAN's search was repeated with up to twice the starts and other random shakes. Of their 55 forms, 51 kept their energy within 0.05 eV. The other four differed by 0.3 to 0.5 eV (20 to 35% of r²SCAN's mean gap), two each way, so a search can miss a lower form. In cells four times as large, relaxed again in r²SCAN at the lower cutoff and with no new search, 55 formation energies moved by 0.13 eV, and 39 levels by 0.12 (root mean squares; both about 9% of that gap). Those of charged added O, of two holes and of two trapped electrons moved by up to 0.5. At the same structures, 16 r²SCAN levels differed in VASP by 0.04 eV, and 47 formation energies by 0.08 (root mean squares; 3 and 6% of that gap).", "lab_check": "No energy or level of this defect in an amorphous film was compared with a measurement, so those and their trends with composition are unchecked. In crystals, the enthalpies of making ZnCl₂, GaCl₃ and InCl₃ from their metals' oxides and Cl₂, with O₂ given off, were compared with measured ones, at 298 K and with r²SCAN's harmonic modes. HSE06's were 0.06 eV off for each Cl (a root mean square; 25% of these small enthalpies), within our bar of 0.2 eV, r²SCAN's 28%, DD-PBE0's 24% and HISS's 9%. HSE06's changes between metals were off by 12% of the measured changes, within our bar of 50%. None has dispersion, which would lower these open crystals, so errors may cancel there. HSE06's gap of amorphous InGaZnO₄ is 21% under measured ones, and DD-PBE0's and HISS's are 8 to 9% over.", "cell": {"atoms": "In36 Ga36 O108", "side_Å": 13.2, "film's_density_g/cm³": 6.02}, "site": "cell 3, site 111, an O that was chosen at random, apart from its cell's others", "cell's_gap_eV": {"r²SCAN": 1.75, "HSE06": 2.8, "DD-PBE0": 3.75, "HISS": 3.79, "HSE06, relaxed": 2.83}, "calculated_static_permittivity_in_the_correction": 12.9, "charges": [{"charge": "−1", "starting_structures": "54", "it_is": "a chloride ion", "its_anions": [{"atom": "Cl", "its_metals_(and_how_many_O_each_has)": "In at 2.47 Å (5 O), In at 2.80 Å (5 O)", "Bader_charge_e": -0.65}], "from_the_chosen_site_Å": 2.71, "film's_change": {"furthest_move": "O by 1.31 Å", "move_over_0.5_Å": "11 O and 4 In", "bonds_broken": "6 In–O and 1 Ga–O", "bonds_made": "8 In–O"}, "atoms_within_3.5_Å_xyz": "Cl 0.00 0.00 0.00; In 0.28 2.35 0.71; In 0.70 -1.27 2.39; O 2.23 0.16 1.89; O 0.61 2.44 -1.57; O 1.60 -2.42 0.77; O -1.13 -2.73 -0.56; O -1.40 -1.24 2.40; In 2.94 -0.82 0.05; O -2.16 -0.04 -2.17; O -1.79 2.48 0.38; Ga 1.40 1.06 -2.63; O 2.58 -0.16 -1.96; In -3.05 1.02 -0.47; Ga -2.36 -1.76 -1.52; Ga -1.89 -2.48 1.13; O -3.15 -1.03 0.08", "its_own_atoms'_wavenumbers_cm⁻¹": [272, 208, 149], "formation_energy_eV": {"r²SCAN": -0.31, "HSE06": -0.08, "DD-PBE0": -0.52, "HISS": -0.61, "HSE06, relaxed": -0.14}, "of_which_the_images'_correction_in_r²SCAN_eV": 0.09, "to_add_for_a_free_energy_eV": {"against": "1 bar of Cl₂"}}], "notes": ["At charge −1, the film doesn't go back once the defect is undone, but in r²SCAN stays 0.06 eV over where it began."], "note_on_the_runs": "A run of rough relaxations has up to four, with the time of all and the steps of the longest.", "run_times": ["rough r²SCAN relaxations of a search, in our DFT code, 17 runs (180 to 181 atoms): 87 to 2,811 s each on 4 vCPUs (AMD EPYC, Intel Xeon).", "relaxations with a learned potential, and not DFT (181 atoms): 10 s on one shared H100.", "r²SCAN relaxation and single point, in our DFT code, 2 runs (180 to 181 atoms): 284 to 643 s each on 8 vCPUs (Intel Xeon).", "single points in HSE06, DD-PBE0, HISS, with the search for lower states, in our DFT code (181 atoms): 44 s on one H100.", "HSE06 relaxation and single point, in our DFT code (181 atoms): 49 s on one H100.", "r²SCAN force constants by finite differences, in our DFT code, 2 runs (180 to 181 atoms): 475 to 817 s each on 8 vCPUs (Intel Xeon).", "the molecule Cl₂ in each method, with its modes, in our DFT code (2 atoms): 314 s on 8 vCPUs (Intel Xeon).", "rough r²SCAN relaxations of a search, in our DFT code (180 atoms): 62 s on 8 vCPUs (AMD EPYC).", "r²SCAN relaxation and single point, in our DFT code (180 atoms): 14 s on one H200.", "single points in HSE06, DD-PBE0, HISS, with the search for lower states, in our DFT code (180 atoms): 44 s on one H200.", "HSE06 relaxation and single point, in our DFT code (180 atoms): 23 s on one H200.", "single points in r²SCAN, HSE06, DD-PBE0, HISS, with the search for lower states, in our DFT code (180 atoms): 140 s on one H200.", "single points in HSE06, with the search for lower states, in our DFT code (180 atoms): 39 s on one H200."]}